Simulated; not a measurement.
{"film": "amorphous SiO₂ of ordinary density, built by bond switching", "guest": "Ti", "charge": "+1", "method": "Plane-wave PAW DFT in our DFT code, at Γ, in fixed periodic cells with one added atom of the guest. Many starts were proposed by a learned potential, and r²SCAN found every structure here, with a cutoff of 330 eV, coarse grids and a held total spin. Energies are single points at those structures, with a free spin and the program's search for lower electronic states, in r²SCAN, r²SCAN+rVV10 and PBEsol at 570 eV, and in HSE06 and DD-PBE0 at 510 eV. (The cutoffs are smooth, and the program's warnings quote their upper ends, 10% higher.) Another method may prefer another site, spin or path than r²SCAN's. DD-PBE0 is PBE0 with 1/ε∞ of exact exchange, here 0.47. A full shell with a wide gap was tested for a magnetic state only in r²SCAN. There is no spin–orbit coupling, and no thermal or zero-point term. A cell's highest filled and lowest empty Kohn–Sham levels are given where they lie at the guest, shifted for its images, which can put them outside the gap.", "cells": "The film is modelled by 5 periodic cells, with no surface, which were chosen from 12 for a low energy and a wide gap. Each was built from chosen groups, with no dangling bond, by Wooten, Winer and Weaire's bond switching on our own rough springs, at a chosen 2.2 g/cm³, so its chemistry is assumed, and a deposited film has more defects. The learned potential PET-MAD-S 1.6 then relaxed each, with or without a brief anneal, and kept whichever of 50 or more local disturbances lowered it, and r²SCAN+rVV10 relaxed it to zero stress. This record uses 2 of them.", "check_against_measurements": "This film and charge haven't been checked. In the method's main check, which it missed, singly charged ions' barriers in SiO₂ and As₂Se₃ were about a quarter too low. Six looser comparisons were from 56% too low to 31% too high, and four disputed or doubtful measurements were missed by factors of 2 to 9.", "known_errors": "Cells' barriers scatter by a median 21% of their mean. A missed chain leaves a barrier too high, and a missed site too low. Searched twice as hard from another seed, 11 barriers under 2.8 eV moved by a mean of 7% (37% at worst). Higher ones are usually too high: 11 moved by a mean of 12% (39% at worst), mostly downwards. The RPA, at r²SCAN's structures, differed from 113 full shells' barriers by a mean of 4%, and VASP's r²SCAN from 14 barriers by 1%. In cells four times as large, 9 barriers at charge +1 moved by a mean of 1.4%, and 3 other saddles weren't found again. Real films have rarer and deeper traps, and other defects, than a few small cells do.", "film_alone": {"atoms_in_a_cell": {"Si": 36, "O": 72}, "density_g_per_cm3": 2.27, "r²SCAN_permittivity_at_Γ_as_a_median_of_three_cells": {"static": 3.81, "optical": 2.13}, "gap_at_Γ_eV": {"r²SCAN": 6.45, "r²SCAN+rVV10": 6.32, "PBEsol": 5.72, "HSE06": 7.55, "DD-PBE0": 10.63}}, "definitions": "A cell's barrier is the highest top on the lowest chain of hops found that takes the guest from its lowest site to a site at least 10 Å away, and counts from the lowest site. The search, in r²SCAN, pulled the guest from the low sites in many directions, ran elastic bands between some of them, converged the saddles that mattered, and relaxed to both sides of each. The other methods were run only at the first site and r²SCAN's one or two highest tops, so they can miss their own highest. It's that atom's own barrier, with no field and no other defect. The charge is the whole cell's, and the barrier has no correction for its images. The film's strain energy is that of its atoms as they stand, with the guest taken away, over the untouched film. Its lasting change compares the last site with the first, each emptied and relaxed. Two of the film's atoms count as bonded up to 0.33 Å over their covalent radii's sum, unless both are Si, Ge, B or P and they share two or more N, O or C neighbours. A bond is listed as broken or made only if their distance also changes by over 0.5 Å, and a metal's contacts with metals, Si or Ge aren't listed.", "this_charge's_mean_energy_over_the_stablest_at_mid-gap_eV": {"r²SCAN": 0.0, "HSE06": 0.24}, "mean_barrier_eV": {"r²SCAN": 1.41, "r²SCAN+rVV10": 1.4, "PBEsol": 2.05, "HSE06": 1.43, "DD-PBE0": 1.22}, "methods_spread_percent_of_r²SCAN's": 59, "methods_agree_on_the_cells'_order": true, "rates": {"about": "log₁₀ of the rate a second of such a move, from each method's mean barrier, with an assumed prefactor of 10¹³ a second, no field, and the film and the charge unchanged. An error of 0.2 eV is 1.5 powers of ten at 400 °C.", "100 °C": {"r²SCAN": -6.0, "r²SCAN+rVV10": -5.9, "PBEsol": -14.7, "HSE06": -6.3, "DD-PBE0": -3.5, "r²SCAN's_slowest_and_fastest_cells": [-10.6, -1.5]}, "400 °C": {"r²SCAN": 2.4, "r²SCAN+rVV10": 2.5, "PBEsol": -2.3, "HSE06": 2.3, "DD-PBE0": 3.9, "r²SCAN's_slowest_and_fastest_cells": [-0.1, 5.0]}}, "by_cell": {"cell 1": {"search": "4 paths that a learned potential proposed, 463 pulls (11 of them drawing together atoms of the film that had lost a bond) and 20 bands met 179 sites and 42 converged saddles, in 14,084 force calls, of which the last 4,117 gained little or nothing.", "barrier_eV": {"r²SCAN": 1.07, "r²SCAN+rVV10": 1.08, "PBEsol": 1.93, "HSE06": 1.07, "DD-PBE0": 0.97}, "r²SCAN": {"lowest_site": {"film's_bonds_changed": {"broken": {"Si–O": 1}}, "neighbours_Å": "O 1.78, O 2.08, O 2.15, O 2.42, O 2.47, Si 2.69", "guest's_Bader_charge_e": 1.77, "cell's_moment_μB": 1.0, "guest's_Hirshfeld_moment_μB": 0.91, "highest_filled_level": {"over_the_film's_valence_edge_eV": 2.05, "share_on_the_guest": 0.83}, "lowest_empty_level": {"over_the_film's_valence_edge_eV": 4.08, "share_on_the_guest": 0.76}, "film's_strain_energy_eV": 7.19, "atoms_within_3.6_Å_of_the_guest_xyz": "O 1.16 0.41 1.28; O -1.76 -0.70 0.88; O 0.72 -0.34 -1.99; O -0.08 -2.28 -0.80; O -2.02 0.44 -1.35; Si -0.95 2.41 0.73; Si -2.71 0.50 0.15; Si 0.43 -1.94 -2.31; Si 2.17 1.61 1.70; Si 0.96 0.93 -3.05; O -2.61 2.01 0.67; Si -2.18 -2.29 1.23; O -0.38 1.83 -2.91; O -0.77 -3.07 1.44; Si 0.21 -3.53 0.24; Si -1.90 1.28 -2.76"}, "highest_top": {"distance_from_the_lowest_site_Å": 0.3, "film's_bonds_changed_since_then": {"made": {"Si–O": 1}}, "neighbours_Å": "O 1.99, O 1.99, O 2.12, O 2.27", "guest's_Bader_charge_e": 1.37, "cell's_moment_μB": 1.0, "guest's_Hirshfeld_moment_μB": 0.99, "highest_filled_level": {"over_the_film's_valence_edge_eV": 2.69, "share_on_the_guest": 0.42}, "lowest_empty_level": {"over_the_film's_valence_edge_eV": 4.01, "share_on_the_guest": 0.77}, "film's_strain_energy_eV": 3.03, "atoms_within_3.6_Å_of_the_guest_xyz": "O 0.66 1.79 0.57; O -1.73 -0.60 0.78; O 0.77 -0.11 -1.98; O -0.11 -2.09 -0.89; Si -2.47 0.77 -0.07; Si -0.84 2.71 0.67; Si 0.43 -1.69 -2.37; O -2.49 0.65 -1.71; Si 1.94 2.08 1.58; Si -2.22 -2.14 1.11; O -0.82 -2.95 1.34; Si 0.20 -3.33 0.15; Si 0.90 1.17 -3.04; O -2.43 2.33 0.45; O -0.45 2.04 -2.82; O 1.76 -3.10 0.49"}, "hops": [{"top_eV": 1.07, "neighbours_at_the_top_Å": "O 1.99, O 1.99, O 2.12, O 2.27", "next_site_eV": 0.33, "neighbours_there_Å": "O 2.12, O 2.13, O 2.18, O 2.25", "guest_moves_Å": 0.5, "film's_largest_move_Å": 1.3, "lesser_sites_passed": 2}, {"top_eV": 0.81, "neighbours_at_the_top_Å": "O 2.23, O 2.27, O 2.49, O 2.60, O 2.68", "next_site_eV": 0.55, "neighbours_there_Å": "O 2.21, O 2.29, O 2.34, O 2.55", "guest_moves_Å": 1.8, "film's_largest_move_Å": 0.5}, {"top_eV": 1.04, "neighbours_at_the_top_Å": "O 2.37, O 2.39", "next_site_eV": 0.73, "neighbours_there_Å": "O 2.24, O 2.30, O 2.30, O 2.34", "guest_moves_Å": 3.0, "film's_largest_move_Å": 0.3, "lesser_sites_passed": 1}, {"top_eV": 0.97, "neighbours_at_the_top_Å": "O 2.24, O 2.27, O 2.77", "next_site_eV": 0.61, "neighbours_there_Å": "O 2.35, O 2.45, O 2.45, O 2.63", "guest_moves_Å": 2.6, "film's_largest_move_Å": 0.4, "lesser_sites_passed": 2}, {"top_eV": 1.03, "neighbours_at_the_top_Å": "O 2.20, O 2.28, O 2.46, O 2.75", "next_site_eV": 0.74, "neighbours_there_Å": "O 2.20, O 2.23, O 2.41", "guest_moves_Å": 3.0, "film's_largest_move_Å": 0.5, "lesser_sites_passed": 2}, {"top_eV": 0.93, "neighbours_at_the_top_Å": "O 2.21, O 2.40, O 2.42", "next_site_eV": 0.92, "neighbours_there_Å": "O 2.21, O 2.36, O 2.56", "guest_moves_Å": 1.8, "film's_largest_move_Å": 0.5}], "film's_bonds_changed_at_the_end": {"made": {"Si–O": 1}}, "lasting_change_in_the_film_eV": 0.0}}, "cell 2": {"search": "253 pulls and 17 bands met 123 sites and 15 converged saddles, in 7,572 force calls, of which the last 4,209 gained little or nothing.", "barrier_eV": {"r²SCAN": 1.75, "r²SCAN+rVV10": 1.73, "PBEsol": 2.17, "HSE06": 1.79, "DD-PBE0": 1.46}, "r²SCAN": {"lowest_site": {"film's_bonds_changed": {"broken": {"Si–O": 1}}, "neighbours_Å": "O 1.77, O 2.15, O 2.60, Si 2.60", "guest's_Bader_charge_e": 1.72, "cell's_moment_μB": 1.0, "guest's_Hirshfeld_moment_μB": 0.95, "highest_filled_level": {"over_the_film's_valence_edge_eV": 1.71, "share_on_the_guest": 0.88}, "lowest_empty_level": {"over_the_film's_valence_edge_eV": 3.44, "share_on_the_guest": 0.81}, "film's_strain_energy_eV": 5.66, "atoms_within_3.6_Å_of_the_guest_xyz": "O -0.65 -0.72 -1.48; O 1.89 0.97 -0.31; O -1.00 2.31 0.65; Si 1.74 -1.93 0.01; O 0.24 2.53 -1.55; O -2.62 -1.49 0.70; O -1.50 0.84 2.60; Si 1.81 2.44 -1.12; Si 3.31 0.32 0.36; Si -1.60 -1.59 -2.49; O -0.70 -2.67 1.97; Si -1.00 3.21 -0.74; O 1.63 -2.70 -1.42; O 3.25 -1.25 0.04"}, "highest_top": {"distance_from_the_lowest_site_Å": 6.2, "film's_bonds_changed_since_then": {"made": {"Si–O": 1}}, "neighbours_Å": "O 2.21, O 2.28, O 2.32, O 2.52", "guest's_Bader_charge_e": 0.99, "cell's_moment_μB": 3.0, "guest's_Hirshfeld_moment_μB": 2.54, "highest_filled_level": {"over_the_film's_valence_edge_eV": 4.1, "share_on_the_guest": 0.82}, "lowest_empty_level": {"over_the_film's_valence_edge_eV": 5.01, "share_on_the_guest": 0.45}, "film's_strain_energy_eV": 0.71, "atoms_within_3.6_Å_of_the_guest_xyz": "O -2.09 -0.44 0.57; O 0.21 2.23 -0.42; O -1.54 0.86 -1.51; O -0.49 -0.19 2.47; Si -2.82 0.55 -0.53; Si -0.66 2.20 -1.81; Si -2.03 -0.65 2.21; O 1.55 -1.79 2.17; O 2.69 1.64 -0.94; Si 1.75 2.80 -0.27; Si 0.98 -0.60 3.12; O 2.16 -2.84 -0.15"}, "hops": [{"top_eV": 1.32, "top_is": "the highest point of a pull or a band, as no saddle converged", "neighbours_at_the_top_Å": "O 2.18, O 2.23, O 2.45", "next_site_eV": 0.91, "neighbours_there_Å": "O 2.28, O 2.39, O 2.39, O 2.54, O 2.66", "guest_moves_Å": 0.9, "film's_largest_move_Å": 1.1, "lesser_sites_passed": 1}, {"top_eV": 1.2, "neighbours_at_the_top_Å": "O 2.23, O 2.24, O 2.30", "next_site_eV": 1.01, "neighbours_there_Å": "O 2.29, O 2.32, O 2.34, O 2.55", "guest_moves_Å": 1.7, "film's_largest_move_Å": 0.2}, {"top_eV": 1.75, "neighbours_at_the_top_Å": "O 2.21, O 2.28, O 2.32, O 2.52", "next_site_eV": 1.41, "neighbours_there_Å": "O 2.09, O 2.13, O 2.27, O 2.37", "guest_moves_Å": 5.8, "film's_largest_move_Å": 0.5, "lesser_sites_passed": 4}, {"top_eV": 1.57, "top_is": "the highest point of a pull or a band, as no saddle converged", "neighbours_at_the_top_Å": "O 2.19, O 2.32, O 2.33, O 2.42, O 2.58", "next_site_eV": 1.01, "neighbours_there_Å": "O 2.27, O 2.29, O 2.31, O 2.34, O 2.34", "guest_moves_Å": 2.6, "film's_largest_move_Å": 0.4, "lesser_sites_passed": 3}], "film's_bonds_changed_at_the_end": {"made": {"Si–O": 1}}, "lasting_change_in_the_film_eV": 0.0}}}, "doubts": ["Some of these results are doubtful; see the notes after them."], "notes_on_the_results": {"doubts": ["In cell 1 the single points put the barrier far from the search's own, so an electronic state probably differs.", "In the single step over the highest top in cell 1, one of the film's atoms moves 1.5 Å, and the guest only 0.5 Å. That may be what frees the guest, or a lower chain may avoid it.", "At the highest top in cell 2, the state in r²SCAN, r²SCAN+rVV10, PBEsol, HSE06 and DD-PBE0 has a moment of about 3 μB, but the structure was found with 1.", "In cell 2 the single points put the barrier far from the search's own, so an electronic state probably differs."]}, "run_times": ["further relaxations at one charge, in r²SCAN at the searches' cutoff, in our DFT code, 2 runs (109 atoms): 151 to 165 s each on one H100.", "a stretch of the search for hops, in r²SCAN at the searches' cutoff, in our DFT code, 3 runs (109 atoms): 1,682 to 3,598 s each on one H100.", "searches for saddles and their ends with a learned potential, and not DFT, 2 runs (109 atoms): 633 to 668 s each on one shared H100.", "saddles from proposed paths, in r²SCAN at the searches' cutoff, in our DFT code (109 atoms): 193 s on one H100.", "bands that could complete a lower chain, in r²SCAN at the searches' cutoff, in our DFT code, 2 runs (109 atoms): 146 to 245 s each on one H100.", "single points in r²SCAN, with the search for lower states, in our DFT code, 6 runs (108 to 109 atoms): 192 to 927 s each on 8 vCPUs (AMD EPYC 9755).", "single points in r²SCAN, then r²SCAN+rVV10, then PBEsol, with the search for lower states, in our DFT code, 6 runs (109 atoms): 195 to 407 s each on 8 vCPUs (AMD EPYC 9755).", "single points in HSE06, then DD-PBE0, with the search for lower states, in our DFT code, 6 runs (109 atoms): 30 to 50 s each on one H100.", "relaxations of the film with the guest taken out, in r²SCAN at the searches' cutoff, in our DFT code, 2 runs (108 atoms): 160 to 178 s each on 4 vCPUs (AMD EPYC 9755)."]}